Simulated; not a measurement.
{"formula": "C26H26BrN3O3", "space_group": "P1", "property": "band gap", "method": {"name": "HSE06, without phonons or spin–orbit coupling, but for the values that name the coupling", "program": "dft", "known_error": ""}, "notes": ["Coordinates of k are in the reciprocal axes of the conventional cell."], "structure": {"cell": {"a": 5.307, "b": 10.571, "c": 10.847, "alpha": 73.38, "beta": 88.08, "gamma": 78.44}, "sites": [["C", "1a", 0, 0, 0], ["C", "1a", 0.0002, 0.1748, 0.3035], ["C", "1a", 0.0536, 0.5544, 0.5782], ["C", "1a", 0.0774, 0.6053, 0.1637], ["C", "1a", 0.173, 0.043, 0.5273], ["C", "1a", 0.2314, 0.1283, 0.3952], ["C", "1a", 0.3439, 0.6952, 0.8329], ["C", "1a", 0.3397, 0.2478, 0.4054], ["C", "1a", 0.406, 0.5555, 0.8844], ["C", "1a", 0.4286, 0.9401, 0.3117], ["C", "1a", 0.4668, 0.7785, 0.8764], ["C", "1a", 0.5182, 0.2772, 0.0153], ["C", "1a", 0.5913, 0.5, 0.983], ["C", "1a", 0.6536, 0.5372, 0.4294], ["C", "1a", 0.6611, 0.7231, 0.9733], ["C", "1a", 0.7077, 0.7495, 0.2576], ["C", "1a", 0.7229, 0.5823, 0.0272], ["C", "1a", 0.7228, 0.4385, 0.5457], ["C", "1a", 0.7351, 1.0055, 0.8277], ["C", "1a", 0.7813, 0.6442, 0.386], ["C", "1a", 0.8004, 0.8059, 0.0221], ["C", "1a", 0.8348, 0.9319, 0.9535], ["C", "1a", 0.9177, 0.5138, 0.1338], ["C", "1a", 0.9209, 0.7451, 0.155], ["C", "1a", 0.9247, 0.4482, 0.6183], ["C", "1a", 0.9805, 0.6522, 0.4625], ["H", "1a", 0.0415, 0.4282, 0.111], ["H", "1a", 0.0528, 0.806, 0.1718], ["H", "1a", 0.0578, 0.2115, 0.2044], ["H", "1a", 0.0841, 0.7339, 0.4307], ["H", "1a", 0.0308, 0.1045, 0.5724], ["H", "1a", 0.0937, 0.9578, 0.5202], ["H", "1a", 0.1648, 0.5604, 0.2599], ["H", "1a", 0.2131, 0.5598, 0.6349], ["H", "1a", 0.2334, 0.6175, 0.0959], ["H", "1a", 0.1936, 0.7392, 0.759], ["H", "1a", 0.1951, 0.3137, 0.4449], ["H", "1a", 0.3055, 0.4914, 0.8509], ["H", "1a", 0.3108, 0.3089, 0.0235], ["H", "1a", 0.3922, 0.3048, 0.3103], ["H", "1a", 0.3468, 1.0073, 0.5885], ["H", "1a", 0.4072, 0.8863, 0.8378], ["H", "1a", 0.5096, 0.2129, 0.4691], ["H", "1a", 0.4958, 0.5302, 0.3723], ["H", "1a", 0.5597, 0.2703, 0.9178], ["H", "1a", 0.5298, 0.7335, 0.2219], ["H", "1a", 0.5838, 0.1801, 0.0853], ["H", "1a", 0.6224, 0.3557, 0.5791], ["H", "1a", 0.8139, 0.921, 0.2856], ["H", "1a", 0.8157, 0.4681, 0.2194], ["H", "1a", 0.8695, 0.2569, 0.3286], ["H", "1a", 0.8945, 0.0955, 0.3099], ["O", "1a", 0.2343, 0.8929, 0.3185], ["O", "1a", 0.4494, 0.0519, 0.3412], ["O", "1a", 0.655, 0.3676, 0.0467], ["N", "1a", 0.1414, 0.058, 0.0285], ["N", "1a", 0.6576, 0.8856, 0.2696], ["N", "1a", 0.6609, 0.0736, 0.7266], ["Br", "1a", 0.0334, 0.3117, 0.7736]], "relaxed_in": "r²SCAN+rVV10", "starting_structure": "a measured one from the Crystallography Open Database"}, "values": {"band_gap_eV": 3.16, "gap_type": "indirect, but nearly direct", "valence_top_at": "zone-boundary point k = (0.5, 0, −0.5)", "conduction_bottom_at": "zone-boundary point k = (0, 0.5, 0.5)", "least_direct_gap_eV": 3.18, "least_direct_gap_at": "zone-boundary point k = (0.5, 0, −0.5)", "band_gap_with_spin_orbit_eV": 3.16}, "ground_state": {"method": "r²SCAN+rVV10", "program": "dft", "energy_above_hull_meV_per_atom": 225, "band_gap_eV": 2.4, "magnetic_order": "none"}, "notes_on_the_results": {"notes": ["Spin–orbit coupling doesn't change the gap in r²SCAN on this structure, and so is taken not to change HSE06's."]}, "run_times": {"this_property": ["HSE06 single point with band energies (59 atoms, 20 k-points, bands at 7 k-points): 40 s on 32 vCPUs (AMD EPYC).", "r²SCAN single point, 2 runs (59 atoms): 13 s (20 k-points) and 25 s (72 k-points) on 16 vCPUs (AMD EPYC).", "r²SCAN single point with band energies, 2 runs (59 atoms, 20 k-points): 26 s (bands at 30 k-points) and 38 s (bands at 82 k-points) on 16 vCPUs (AMD EPYC).", "r²SCAN+SOC single point with band energies (59 atoms, 20 k-points, with a search for the band edges over many further k-points): 2.2 min on 16 vCPUs (AMD EPYC).", "Together these used 83 vCPU-minutes.", "Of these, the runs added for a study of the band edges with spin–orbit coupling (methods run: r²SCAN, r²SCAN+SOC) used 62 vCPU-minutes.", "A calculation may also rest on runs that weren't added for it."]}}